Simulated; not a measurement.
{"material": "amorphous SiO₂/largely crystalline HfO₂ with an oxide layer of 50% Gd and 50% La, at 10.9×10¹⁴ cations/cm²", "family": "thinner and thicker dipole layers between amorphous silica and largely crystalline hafnia", "design": {"dopant": "Gd", "codopant": "La", "share": 50, "cations": 12}, "added_cations_1e14_per_cm2": {"Gd": 5.44, "La": 5.44}, "method": "Learned potentials made this structure. NEP89 quenched the two films, and PET-MAD relaxed them, and then, with every mass set to 25 u, melted the middle of the stack at 5000 K, held it at 3200 K for 4.5 ps, cooled it to 1400 K in 9 ps and then to 100 K, and relaxed it. r²SCAN in VASP at 420 eV (PAW, Γ point, dipole correction) then relaxed it for up to 12 steps, towards 0.12 eV/Å. Atoms tagged 0 stayed where the potentials put them, and those tagged 2 moved as one body. A threshold shift is the vacuum step of a blank, which is the same stack with a layer of HfO₂, less this stack's. The learned potential is poor for open 4f shells, so it melted Y in place of Gd, and only the DFT relaxation tells the two apart. There Gd is trivalent, with its 4f electrons held in the core, so their levels are left out of the gap. Our DFT code has no PAW file of Eu, Gd or Yb with 4f in the core, so VASP calculated these cells. The undoped ones are our DFT code's. The blank's layer has as many cations as this one. What HSE06 adds to the blank is taken from a blank with eight. No cell was tested for whether bonds still join the silica to the hafnia.", "check_against_measurements": "At this dose the method failed its check. With La, Al and Y, mean shifts from the blank were 0.37 V off, where predicting no shift gives 0.29, though the three came out in the measured order. From the stack with no layer, which wasn't the check's zero, they were 0.20 V off. The measured values were interpolated or scaled from other doses, and the other elements and quantities are unchecked at this one. Measured with Gd alone, in other stacks: about −0.35 V from a cap of unknown dose, though +0.11 V without the gate's silicon overlayer (Caraveo-Frescas et al., Applied Physics Letters, 2012). Measured with La alone, in other stacks: −55 mV for each 10¹⁴/cm² (Suarez-Segovia et al., IEEE Electron Device Letters), and −0.35 V from a cap of unknown dose (Sato et al., VLSI Symposium 2008).", "limits": "There is no silicon channel, gate metal or fixed charge, and the layer was put at the interface by hand. The potentials have no explicit long-range electrostatics. PET-MAD's energies favour large dipoles more than r²SCAN's do, so it probably exaggerates differences between layers. The slab's free faces can set its gap. The melt's height is fixed by an assumed volume for each oxide, which the added thickness mostly repeats.", "note": "This is one small glass. Its step scatters from glass to glass by 0.6 to 1.2 V, depending on the layer, so only the mean of many is a prediction. A state's shares are of its weight inside VASP's PAW spheres, and another division would give other shares.", "zero_of_the_shifts": "The blank only adds HfO₂ to HfO₂, which should shift nothing, yet its vacuum step lies 0.41 ± 0.05 V from that of the stack with no layer, for an unknown cause. So the zero of these shifts is unsure by about that much, and those from the blank were mostly more negative than the measured ones.", "threshold_shift_of_all_cells_V": {"mean": -0.717, "standard_error": 0.077, "cells": 127, "mean_from_the_stack_with_no_layer": -0.307}, "r2SCAN": {"vacuum_step_hafnia_less_silica_eV": -1.181, "slab_gap_eV": 4.312, "highest_filled_state_shares": {"Si": 0.0, "O": 0.89, "Hf": 0.03, "La": 0.01, "Gd": 0.07}, "lowest_empty_state_shares": {"Si": 0.0, "O": 0.15, "Hf": 0.85, "La": 0.01, "Gd": 0.0}, "threshold_shift_V": -0.424, "largest_force_left_eV_per_angstrom": 0.804, "dopants": {"Gd": {"effective_coordination_number": 5.35, "oxygen_bond_angstrom": 2.303, "share_of_its_oxygens_on_Si": 0.54, "share_of_its_oxygens_on_Hf": 0.29}, "La": {"effective_coordination_number": 5.75, "oxygen_bond_angstrom": 2.458, "share_of_its_oxygens_on_Si": 0.48, "share_of_its_oxygens_on_Hf": 0.45}}, "Si_O_Si_bridges": 38, "oxygens_on_one_Si": 20, "O_O_bonds": 0}, "structure_from_the_learned_potentials": {"cell_angstrom": [10.5, 10.5, 31.0], "elements": "Si Si Si O Si O Si O O O O Si Si Si Si O O Si O Si Si O O Si O Si O O Si O O Si O Si O Si Si O Si Si Si O O O O O O O O Si O O O O Si O O O O O O O O O O O O O O O O O O Hf Hf O O O O O O O O O Hf O O O O O O O O Hf O O O Hf O Hf O O Hf O Hf Hf Hf O O O Hf O O Hf Hf O O Hf O O Hf Hf O O O Hf Hf O O Hf Hf O Hf O O O O Hf Hf O O Hf O O O La La La O O O O O Gd O La O O Gd O La Gd O O O Gd O O O La O Gd O Gd", "tags": "101111000111011101011101101001101000010001110000010101001001000001010111211112112111222122212111221211221122222222112222112121111211212112121221111111111111111111111111111111", "positions_angstrom": [[8.675, 3.701, 18.377], [4.583, 10.281, 6.294], [1.856, 8.746, 11.535], [10.238, 2.246, 14.853], [4.293, 7.017, 10.724], [8.416, 3.998, 10.213], [7.96, 3.932, 8.679], [3.571, 0.845, 5.536], [2.392, 4.998, 7.798], [5.462, 4.711, 13.944], [5.636, 7.033, 9.774], [6.269, 8.121, 15.086], [2.43, 1.911, 6.053], [6.13, 5.831, 13.025], [4.828, 1.833, 10.689], [3.458, 0.906, 10.265], [4.439, 0.126, 7.896], [1.186, 6.785, 14.045], [9.932, 1.533, 7.552], [8.413, 3.934, 11.81], [7.706, 1.002, 11.278], [1.8, 10.156, 12.326], [4.771, 2.489, 9.074], [9.548, 0.906, 15.421], [7.625, 8.408, 15.986], [3.667, 1.329, 8.698], [3.154, 6.246, 9.888], [2.744, 3.464, 5.624], [8.448, 7.494, 6.85], [3.452, 8.354, 11.243], [3.087, 4.57, 16.159], [3.612, 7.319, 6.581], [1.62, 5.255, 13.828], [7.721, 10.218, 6.112], [0.664, 5.128, 5.932], [2.115, 6.365, 8.629], [6.062, 6.389, 8.319], [7.668, 2.458, 12.138], [2.249, 4.91, 6.173], [8.604, 1.15, 8.406], [9.87, 1.815, 5.948], [1.198, 7.66, 12.625], [0.87, 8.706, 10.204], [9.142, 7.526, 10.804], [9.361, 3.34, 5.611], [0.924, 1.578, 5.483], [7.606, 2.42, 8.221], [9.434, 7.773, 8.128], [8.337, 8.736, 5.81], [10.192, 7.619, 9.602], [4.711, 6.505, 7.459], [4.671, 2.485, 12.136], [7.852, 10.403, 7.725], [8.318, 10.442, 12.289], [9.651, 4.77, 6.354], [9.295, 4.494, 7.927], [0.646, 6.339, 9.278], [6.132, 10.405, 5.767], [3.072, 6.178, 5.524], [5.633, 9.492, 14.542], [4.128, 8.732, 5.994], [7.008, 7.414, 7.544], [8.808, 6.131, 6.02], [6.715, 4.896, 8.309], [2.352, 7.602, 7.59], [6.184, 0.869, 10.736], [8.712, 0.802, 5.369], [6.781, 7.205, 13.708], [2.51, 1.845, 7.68], [8.791, 1.006, 10.018], [4.447, 1.64, 21.969], [1.941, 7.541, 15.266], [8.624, 1.663, 25.558], [3.071, 6.938, 21.463], [8.519, 10.359, 21.417], [4.44, 8.626, 21.963], [7.929, 4.238, 15.119], [8.593, 3.414, 23.603], [1.849, 3.736, 19.774], [1.958, 5.179, 21.854], [0.939, 8.649, 25.631], [4.242, 10.385, 20.078], [7.25, 5.07, 21.426], [3.014, 10.013, 16.102], [4.748, 5.151, 24.088], [8.627, 8.655, 25.567], [8.591, 10.402, 23.611], [7.433, 5.154, 12.286], [5.868, 3.404, 23.791], [3.378, 1.655, 25.57], [8.596, 6.913, 23.602], [1.984, 1.558, 21.181], [0.623, 6.907, 23.802], [3.119, 3.42, 21.389], [5.399, 1.307, 18.125], [9.618, 3.674, 19.816], [3.379, 8.646, 25.558], [7.337, 6.904, 25.184], [9.725, 8.603, 21.848], [10.004, 5.159, 24.089], [4.468, 5.173, 21.794], [4.877, 5.131, 18.137], [7.332, 3.409, 25.184], [3.344, 6.884, 23.61], [8.287, 6.919, 21.471], [2.966, 10.413, 21.629], [10.004, 8.654, 24.101], [3.338, 10.408, 23.613], [3.339, 3.395, 23.604], [3.377, 5.142, 25.564], [10.004, 1.656, 24.096], [0.937, 1.657, 25.626], [0.934, 5.157, 25.622], [7.335, 10.406, 25.192], [5.682, 8.659, 20.203], [9.778, 5.146, 21.994], [0.616, 3.406, 23.805], [2.088, 10.402, 25.201], [6.188, 8.652, 25.615], [0.617, 10.404, 23.818], [8.5, 3.406, 21.58], [5.683, 5.292, 19.958], [6.183, 5.155, 25.613], [2.702, 1.666, 18.029], [8.624, 5.163, 25.555], [0.595, 5.183, 20.375], [5.586, 1.5, 20.216], [5.268, 9.038, 18.158], [6.968, 10.368, 19.912], [2.087, 6.898, 25.195], [0.396, 8.462, 19.763], [6.955, 7.066, 19.695], [4.747, 1.656, 24.094], [9.612, 6.734, 19.93], [6.185, 1.662, 25.617], [1.716, 6.751, 19.775], [7.198, 8.644, 21.677], [4.755, 8.65, 24.091], [3.672, 10.385, 17.938], [5.863, 10.405, 23.807], [4.411, 6.998, 19.956], [2.088, 3.402, 25.192], [5.869, 6.901, 23.793], [4.706, 3.323, 19.985], [9.801, 10.226, 19.853], [3.802, 0.325, 14.004], [8.3, 6.692, 17.604], [3.577, 6.646, 17.095], [10.054, 0.446, 16.9], [10.079, 6.743, 14.446], [5.334, 7.096, 15.876], [7.361, 4.561, 18.746], [10.177, 8.095, 17.826], [3.387, 3.903, 14.094], [10.223, 10.225, 14.449], [7.391, 0.069, 17.482], [1.893, 8.757, 21.318], [1.849, 9.55, 18.576], [0.486, 1.415, 12.907], [9.807, 3.784, 12.579], [0.639, 1.632, 19.076], [9.958, 4.431, 14.864], [2.258, 2.055, 13.713], [7.185, 1.958, 21.288], [4.879, 6.301, 12.063], [4.184, 3.174, 17.384], [8.448, 2.143, 18.167], [4.743, 2.301, 15.272], [9.634, 1.64, 21.964], [8.96, 8.306, 12.916], [7.932, 1.072, 15.385], [0.894, 9.215, 16.374], [9.601, 4.604, 17.372], [6.695, 2.79, 14.35]]}, "structure_after_r2SCAN": {"cell_angstrom": [10.5, 10.5, 31.0], "elements": "Si Si Si O Si O Si O O O O Si Si Si Si O O Si O Si Si O O Si O Si O O Si O O Si O Si O Si Si O Si Si Si O O O O O O O O Si O O O O Si O O O O O O O O O O O O O O O O O O Hf Hf O O O O O O O O O Hf O O O O O O O O Hf O O O Hf O Hf O O Hf O Hf Hf Hf O O O Hf O O Hf Hf O O Hf O O Hf Hf O O O Hf Hf O O Hf Hf O Hf O O O O Hf Hf O O Hf O O O La La La O O O O O Gd O La O O Gd O La Gd O O O Gd O O O La O Gd O Gd", "tags": "101111000111011101011101101001101000010001110000010101001001000001010111211112112111222122212111221211221122222222112222112121111211212112121221111111111111111111111111111111", "positions_angstrom": [[8.478, 3.214, 17.947], [4.583, 10.281, 6.294], [1.881, 8.664, 11.369], [10.131, 1.952, 14.733], [4.29, 6.942, 10.691], [8.404, 3.924, 10.213], [7.96, 3.932, 8.679], [3.571, 0.845, 5.536], [2.392, 4.998, 7.798], [5.424, 4.577, 13.916], [5.651, 7.005, 9.788], [6.098, 7.85, 14.904], [2.43, 1.911, 6.053], [6.015, 5.643, 12.903], [4.824, 1.85, 10.642], [3.447, 0.913, 10.261], [4.439, 0.126, 7.896], [1.256, 6.561, 13.672], [9.932, 1.533, 7.552], [8.393, 3.779, 11.799], [7.629, 0.871, 11.23], [1.774, 10.05, 12.165], [4.771, 2.489, 9.074], [9.378, 0.57, 15.116], [7.579, 8.124, 15.582], [3.667, 1.329, 8.698], [3.134, 6.216, 9.87], [2.744, 3.464, 5.624], [8.448, 7.494, 6.85], [3.52, 8.318, 11.191], [2.478, 4.192, 15.823], [3.612, 7.319, 6.581], [1.523, 5.024, 13.364], [7.721, 10.218, 6.112], [0.664, 5.128, 5.932], [2.115, 6.365, 8.629], [6.062, 6.389, 8.319], [7.659, 2.298, 12.136], [2.249, 4.91, 6.173], [8.604, 1.15, 8.406], [9.87, 1.815, 5.948], [1.247, 7.492, 12.327], [0.919, 8.662, 10.026], [9.174, 7.419, 10.744], [9.361, 3.34, 5.611], [0.924, 1.578, 5.483], [7.606, 2.42, 8.221], [9.434, 7.773, 8.128], [8.337, 8.736, 5.81], [10.213, 7.564, 9.55], [4.711, 6.505, 7.459], [4.668, 2.574, 12.036], [7.852, 10.403, 7.725], [8.075, 10.162, 12.123], [9.651, 4.77, 6.354], [9.295, 4.494, 7.927], [0.637, 6.268, 9.237], [6.132, 10.405, 5.767], [3.072, 6.178, 5.524], [5.388, 9.25, 14.668], [4.128, 8.732, 5.994], [7.008, 7.414, 7.544], [8.808, 6.131, 6.02], [6.715, 4.896, 8.309], [2.352, 7.602, 7.59], [6.116, 0.833, 10.666], [8.712, 0.802, 5.369], [6.522, 7.129, 13.413], [2.51, 1.845, 7.68], [8.777, 0.983, 10.022], [4.038, 1.064, 21.428], [2.2, 7.167, 14.843], [8.165, 1.086, 25.004], [2.665, 6.358, 20.908], [8.177, 9.719, 20.879], [4.026, 8.046, 21.422], [8.06, 4.336, 15.194], [8.134, 2.836, 23.05], [1.512, 3.179, 19.203], [1.539, 4.608, 21.278], [0.48, 8.072, 25.078], [3.849, 9.807, 19.552], [6.854, 4.544, 20.917], [2.665, 9.823, 15.536], [4.289, 4.574, 23.534], [8.168, 8.078, 25.014], [8.132, 9.825, 23.058], [7.374, 4.971, 12.28], [5.409, 2.827, 23.238], [2.919, 1.078, 25.016], [8.137, 6.336, 23.048], [1.58, 1.001, 20.715], [0.164, 6.33, 23.249], [2.701, 2.862, 20.846], [4.988, 0.774, 17.61], [9.285, 2.987, 19.424], [2.92, 8.069, 25.004], [6.878, 6.327, 24.63], [9.298, 8.037, 21.391], [9.545, 4.582, 23.535], [4.057, 4.61, 21.264], [4.666, 4.582, 17.597], [6.873, 2.832, 24.63], [2.886, 6.307, 23.056], [7.92, 6.368, 20.922], [2.57, 9.841, 21.085], [9.545, 8.077, 23.547], [2.879, 9.831, 23.059], [2.88, 2.818, 23.05], [2.918, 4.565, 25.01], [9.545, 1.079, 23.542], [0.478, 1.08, 25.072], [0.475, 4.58, 25.068], [6.876, 9.829, 24.638], [5.299, 8.104, 19.691], [9.376, 4.601, 21.437], [0.157, 2.829, 23.252], [1.63, 9.825, 24.648], [5.729, 8.075, 25.062], [0.158, 9.827, 23.264], [8.07, 2.873, 21.07], [5.35, 4.734, 19.467], [5.724, 4.578, 25.06], [2.291, 1.035, 17.694], [8.165, 4.586, 25.001], [0.196, 4.604, 19.77], [5.147, 0.945, 19.67], [4.837, 8.451, 17.682], [6.579, 9.833, 19.413], [1.628, 6.321, 24.641], [0.097, 7.831, 19.079], [6.569, 6.507, 19.18], [4.288, 1.079, 23.54], [9.271, 6.21, 19.413], [5.726, 1.084, 25.063], [1.382, 6.139, 19.204], [6.803, 8.076, 21.138], [4.296, 8.073, 23.538], [3.329, 9.856, 17.389], [5.404, 9.828, 23.254], [4.043, 6.405, 19.426], [1.629, 2.825, 24.639], [5.41, 6.324, 23.239], [4.271, 2.789, 19.45], [9.47, 9.563, 19.313], [3.734, 0.186, 13.694], [7.952, 6.085, 16.979], [3.433, 6.299, 16.812], [9.8, -0.108, 16.528], [10.23, 6.714, 14.304], [5.426, 6.643, 15.719], [7.147, 4.059, 18.265], [9.935, 7.443, 17.23], [3.324, 3.74, 13.727], [10.059, 9.993, 14.036], [7.032, -0.368, 16.952], [1.517, 8.188, 20.716], [1.647, 8.764, 17.901], [0.366, 1.275, 12.652], [9.777, 3.623, 12.567], [0.222, 1.039, 18.621], [10.268, 4.17, 14.871], [2.169, 1.939, 13.378], [6.72, 1.583, 20.603], [4.733, 5.993, 11.94], [3.63, 2.722, 17.034], [8.191, 1.717, 17.502], [4.626, 2.138, 15.017], [9.149, 1.028, 21.425], [8.794, 8.114, 12.814], [7.774, 0.782, 14.969], [0.616, 8.647, 15.787], [9.683, 4.137, 17.279], [6.725, 2.787, 14.427]]}, "run_times": ["melt and quench of 2 cells with the learned potential PET-MAD, 64 runs (174 atoms): 2,532 to 4,941 s each on 4 vCPUs (AMD EPYC, Intel Xeon).", "r²SCAN relaxation in VASP, 127 runs (174 atoms): 2,236 to 8,205 s each on 16 vCPUs (AMD EPYC, Intel Xeon).", "HSE06 single point in VASP, 4 runs (174 atoms): 1,864 to 2,504 s each on 16 vCPUs (AMD EPYC, Intel Xeon)."]}